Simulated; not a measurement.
{"formula": "Mg5AuZn2", "space_group": "I4/mcm", "property": "orbital make-up of the electronic states", "method": {"name": "r²SCAN, with Löwdin's projections of the states", "program": "our DFT code", "known_error": "In our tests on 61 crystals, our DFT code and VASP agreed within 0.05 eV on a centre and 1 point on a share nine times in ten, but another choice of orbitals often changes a share by 10 to 60% of itself, and typically moves a centre by 0.1 eV, or by 0.3 for an early metal's d and 0.7 for a metal's p."}, "notes": ["Our DFT code projects the states on free atoms' orbitals, made orthogonal by Löwdin's method, and our own script averages over energy, so counts and shares are approximate.", "A shell's centre is the mean energy of the middle 80% of its filled states, over all its element's atoms, and its marks are the means around their 10% and 90% points. Its count includes its share of the bonds, so a formally empty shell has one too.", "In our tests against measurement (in arXiv:1505.05245 and arXiv:2007.11150), r²SCAN put the d states of Zn and Cd 1.6 to 3.2 eV too high.", "Energies are from the Fermi level, and states are counted down to −12 eV, or −17 for Zn 3d. A shell may have gaps between its marks, so its centre is a mean and needn't be a level. Weight in a distant band can pull a mark far out, and the centre too.", "Densities of states are of both spins, and are converged to about 5%, except beside narrow peaks and in dips. Those at the Fermi level are averaged over about 0.1 eV, so beside a steep edge they take in its tail.", "These states are calculated without spin–orbit coupling, which would split Au 5d."], "caution": "Some of these results are doubtful; see the notes after them.", "structure": {"cell": {"a": 6.953, "c": 12.6}, "sites": [["Mg", "4c", 0, 0, 0], ["Mg", "16l", 0.1701, 0.6701, 0.1509], ["Au", "4a", 0, 0, 0.25], ["Zn", "8h", 0.3751, 0.8751, 0]], "relaxed_in": "r²SCAN", "starting_structure": "a calculated one from the Alexandria database"}, "values": {"filled_shells": {"Au 5d": {"electrons_per_atom": 9.8, "centre_eV": -5.09, "lower_mark_eV": -5.4, "upper_mark_eV": -4.6}, "Zn 3d": {"electrons_per_atom": 10.0, "centre_eV": -7.76, "lower_mark_eV": -8.1, "upper_mark_eV": -7.5}}, "states_at_the_fermi_level_per_eV_per_atom": 0.24, "mean_states_per_eV_per_atom_in_ranges_from_the_fermi_level": {"−1.5 to 0 eV": 0.32, "−0.3 to 0 eV": 0.26, "0 to 0.3 eV": 0.28, "0 to 1.5 eV": 0.34}, "shares_at_the_fermi_level_percent": {"Au 5d": 1, "the rest": 98}, "states_at_the_fermi_level_per_eV_per_atom_of_its_element": {"Au 5d": 0.026, "Zn 3d": 0.003}}, "ground_state": {"method": "r²SCAN", "program": "our DFT code", "energy_above_hull_meV_per_atom": 56, "magnetic_order": "none"}, "notes_on_the_results": {"notes": ["Within 1.5 eV of the Fermi level the density of states, per eV and atom and averaged over about 0.1 eV, is highest (0.38) at −0.50 eV. Within 1.5 eV of the Fermi level it is lowest (0.24) at the Fermi level.", "The rest of the states lies in shells that aren't named, such as most elements' outer s, or in no orbital, as between the atoms. At the Fermi level it is so large that the named shells are a poor description. Most metals' empty p shells aren't projected on, so their neighbours' counts and shares take in part of that weight."]}, "run_times": {"this_property": ["Our DFT code, r²SCAN single point with density of states (16 atoms, 6×6×6 k-mesh, 11×11×11 k-mesh for the density of states): 26 s on 16 vCPUs (AMD EPYC)."]}}